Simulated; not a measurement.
{"formula": "Na4Ce3InS8", "space_group": "R-3m", "property": "relaxed structure and formation energy", "method": {"name": "r²SCAN", "program": "dft", "known_error": "On compounds other than oxides and halides in our tests, it missed measured formation enthalpies by 0.06 eV per atom and volumes by 1.6% on average. Its competing phases and elements may have used any of our builds. Put on one zero, their energies agreed within 0.13 meV per atom in nine of ten, but about one magnetic run in fifty ended in another state."}, "notes": ["A learned potential took the relaxation's first steps, and DFT finished it. No distortion of lower symmetry was looked for, except any that an order of spins or orbitals brings, so the crystal may be unstable against one.", "The hull is built from a list of measured and predicted phases of these elements, in the same method. Most of those were relaxed by a learned potential and then loosely by DFT, which in a few left the potential's cell as it was.", "The states at the Fermi level are averaged over about 0.1 eV.", "A label such as Na1 counts that element's sites, in the structure's order.", "The formation energy is relative to bcc Na, fcc Ce, tetragonal In and orthorhombic S₈.", "Our list of phases has no other structure of this formula, so none was compared.", "r²SCAN leaves the 4f electron of trivalent Ce at the Fermi level, which can make an insulator a metal. A partly filled 4f shell has several states in r²SCAN, and a calculation can end in one that is up to 0.1 eV per atom above the lowest.", "r²SCAN can give a metal moments that are too large, or that the real one lacks, and can choose the wrong order.", "The moment on Ce is the spin alone, without the orbital moment, which opposes the spin and is usually larger."], "caution": "Some of these results are doubtful; see the notes after them.", "structure": {"cell": {"a": 8.158, "c": 19.959}, "sites": [["Na", "3a", 0, 0, 0], ["Na", "9e", 0.5, 0, 0], ["Ce", "9d", 0.5, 0, 0.5], ["In", "3b", 0, 0, 0.5], ["S", "6c", 0, 0, 0.2452], ["S", "18h", 0.1597, 0.8403, 0.5773]], "relaxed_in": "r²SCAN", "before_relaxation": {"source": "a calculated one from the Alexandria database", "space_group": "R-3m", "cell": {"a": 8.212, "c": 19.888}, "sites": [["Na", "3a", 0, 0, 0], ["Na", "9e", 0.5, 0, 0], ["Ce", "9d", 0.5, 0, 0.5], ["In", "3b", 0, 0, 0.5], ["S", "6c", 0, 0, 0.2444], ["S", "18h", 0.1661, 0.8339, 0.5761]]}}, "values": {"formation_energy_eV_per_atom": -1.812, "energy_above_hull_meV_per_atom": 35, "cohesive_energy_eV_per_atom": 4.45, "band_gap_eV": 0.0, "states_at_fermi_level_per_eV_per_atom": 0.32, "unenhanced_sommerfeld_coefficient_mJ_per_K2_per_mol_of_atoms": 0.75, "density_g_per_cm3": 3.83, "volume_Å3_per_atom": 23.97, "magnetic_order": "ferrimagnetic", "kind_of_order_is_decided_in_this_method": false, "net_moment_μB_per_formula_unit": 0.96, "dimensions_of_bonding": 3, "is_polar": false, "nearest_neighbours_Å": {"In–S": 2.73, "Ce–S": 2.83, "Na–S": 2.92}, "neighbours": {"Na1": "6 S at 3.03 Å [NaS₆ octahedron]", "Na2": "6 S (4 at 2.92 and 2 at 2.94 Å) [NaS₆ octahedron, angles 84 to 96°]", "Ce": "6 S (2 at 2.83 and 4 at 2.86 Å) [CeS₆ octahedron, angles 84 to 96°]", "In": "6 S at 2.73 Å [InS₆ octahedron]", "S1": "3 Ce at 2.83 Å and 3 Na at 2.94 Å", "S2": "1 In at 2.73 Å, 2 Ce at 2.86 Å and 3 Na (2 at 2.92 and 1 at 3.03 Å)"}, "lowest_mixture_of_other_formulas": [{"formula": "NaCeS2", "space_group": "R-3m", "share_of_atoms": 0.75, "formation_energy_eV_per_atom": -2.094, "structure_is_from": "the Materials Project"}, {"formula": "NaInS2", "space_group": "R-3m", "share_of_atoms": 0.25, "formation_energy_eV_per_atom": -1.107, "structure_is_from": "the Materials Project"}], "energy_above_that_mixture_meV_per_atom": 35}, "notes_on_the_results": {"notes": ["Through its 6 S, Na1 shares edges with 6 Na and 6 Ce, and corners with 6 In. Through its 6 S, Na2 shares edges with 6 Na, 4 Ce and 2 In, and corners with 6 Ce. Through its 6 S, Ce shares edges with 6 Na, 4 Ce and 2 In, and corners with 6 Na. Through its 6 S, In shares edges with 6 Na and 6 Ce, and corners with 6 Na.", "The magnetic order is undecided, since the lowest states are too close to rank with confidence.", "The magnetic order is in doubt, since the runs that ranked the orders may have filled the orbitals differently.", "Any gap is under 0.05 eV, as the valence and conduction bands touch or nearly do."]}, "run_times": {"relaxation_and_ground_state": ["The learned potential PET-MAD, first guess at the structure, which DFT may not use (16 atoms): 16 s on 4 vCPUs (Intel Xeon).", "r²SCAN single point (16 atoms, 3×3×3 k-mesh, spin-polarised): 78 s on 4 vCPUs (Intel Xeon).", "r²SCAN single point, 4 runs (spin-polarised): from 31 s (16 atoms, 128 k-points, light settings) to 2.4 min (16 atoms, 8×8×8 k-mesh) on 16 vCPUs, summing to 4.4 min.", "r²SCAN relaxation (16 atoms, 5×5×5 k-mesh, spin-polarised, 6 steps): 2.5 min on 16 vCPUs (Intel Xeon).", "r²SCAN single point (16 atoms, 5×5×5 k-mesh, light settings): 19 s on 4 vCPUs (Intel Xeon).", "r²SCAN single point, 6 runs (spin-polarised): from 33 s (16 atoms, 5×5×5 k-mesh, light settings) to 3.1 min (32 atoms, 256 k-points) on 16 vCPUs, summing to 8.4 min.", "r²SCAN single point with band energies (16 atoms, 8×8×8 k-mesh, bands at 150 k-points, spin-polarised): 2.1 min on 16 vCPUs (Intel Xeon).", "Together these used 4.8 vCPU-hours."]}}